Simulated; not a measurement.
{"formula": "K3Sr(BO3)2", "space_group": "P-3m1", "property": "relaxed structure and formation energy", "method": {"name": "r²SCAN", "program": "dft", "known_error": "On oxides and halides in our tests, it missed measured formation enthalpies by 0.07 eV per atom and volumes by 1% on average. Its competing phases and elements may have used any of our builds. Put on one zero, their energies agreed within 0.13 meV per atom in nine of ten, but about one magnetic run in fifty ended in another state."}, "notes": ["A learned potential took the relaxation's first steps, and DFT finished it. No distortion of lower symmetry was looked for, except any that an order of spins or orbitals brings, so the crystal may be unstable against one.", "The hull is built from a list of measured and predicted phases of these elements, in the same method. Most of those were relaxed by a learned potential and then loosely by DFT, which in a few left the potential's cell as it was.", "The states at the Fermi level are averaged over about 0.1 eV.", "A label such as K1 counts that element's sites, in the structure's order.", "The formation energy is relative to bcc K, fcc Sr (ferromagnetic in r²SCAN, unlike the real metal; the moments lower that metal by about 8 meV per Sr atom), α-rhombohedral B and O₂ molecules.", "Our list of phases has no other structure of this formula, so none was compared.", "r²SCAN can give a metal moments that are too large, or that the real one lacks, and can choose the wrong order."], "caution": "Some of these results are doubtful; see the notes after them.", "structure": {"cell": {"a": 5.72, "c": 6.889}, "sites": [["K", "1a", 0, 0, 0], ["K", "2d", "1/3", "2/3", 0.2455], ["Sr", "1b", 0, 0, 0.5], ["B", "2d", "1/3", "2/3", 0.7271], ["O", "6i", 0.1949, 0.8051, 0.727]], "relaxed_in": "r²SCAN", "before_relaxation": {"source": "a calculated one from the Alexandria database", "space_group": "P-3m1", "cell": {"a": 5.774, "c": 7.043}, "sites": [["K", "1a", 0, 0, 0], ["K", "2d", "1/3", "2/3", 0.2489], ["Sr", "1b", 0, 0, 0.5], ["B", "2d", "1/3", "2/3", 0.7254], ["O", "6i", 0.1949, 0.8051, 0.7252]]}}, "values": {"formation_energy_eV_per_atom": -2.367, "energy_above_hull_meV_per_atom": 37, "cohesive_energy_eV_per_atom": 5.18, "band_gap_eV": 0.0, "states_at_fermi_level_per_eV_per_atom": 0.41, "unenhanced_sommerfeld_coefficient_mJ_per_K2_per_mol_of_atoms": 0.98, "density_g_per_cm3": 2.74, "volume_Å3_per_atom": 16.27, "magnetic_order": "ferromagnetic", "kind_of_order_is_decided_in_this_method": false, "net_moment_μB_per_formula_unit": 1.0, "dimensions_of_bonding": 3, "is_polar": false, "nearest_neighbours_Å": {"B–O": 1.37, "Sr–O": 2.48, "K–O": 2.7}, "neighbours": {"K1": "6 O at 2.70 Å [KO₆ octahedron, angles 77 to 103°]", "K2": "9 O (6 at 2.88 and 3 at 3.59 Å) [3 more O at 3.83 Å]", "Sr": "6 O at 2.48 Å [SrO₆ octahedron, angles 85 to 95°]", "B": "3 O at 1.37 Å", "O": "1 B at 1.37 Å, 1 Sr at 2.48 Å and 4 K (1 at 2.70, 2 at 2.88 and 1 at 3.59 Å)"}, "shortest_distances_of_other_pairs_Å": {"K–B": 3.31, "K–Sr": 3.44, "K–K": 3.71}, "lowest_mixture_of_other_formulas": [{"formula": "K4B2O5", "space_group": "C2/c", "share_of_atoms": 0.535, "formation_energy_eV_per_atom": -2.24, "structure_is_by_analogy": true}, {"formula": "KSr4(BO3)3", "space_group": "Ama2", "share_of_atoms": 0.354, "formation_energy_eV_per_atom": -2.992, "structure_is_from": "the Materials Project"}, {"formula": "KO2", "space_group": "P2_1/c", "share_of_atoms": 0.083, "formation_energy_eV_per_atom": -0.941, "structure_is_from": "the Materials Project"}, {"formula": "KBO2", "space_group": "R-3c", "share_of_atoms": 0.028, "formation_energy_eV_per_atom": -2.467, "structure_is_from": "the Materials Project"}], "energy_above_that_mixture_meV_per_atom": 37}, "notes_on_the_results": {"notes": ["Through its 6 O, Sr shares corners with 6 B. Through its 3 O, B shares corners with 3 Sr. That count leaves out K.", "The magnetic order is undecided, since a rougher run with opposed spins, which are slight within the atomic spheres, ended near or below parallel spins and wasn't followed up.", "Its Fermi level lies about 0.4 eV below a gap of about 3.4 eV, with 1 hole between them for every 12 atoms. The crystal's carriers and moments are those of holes in its anions' p bands. A functional without exact exchange spreads such holes too far, and so can a hybrid on the same symmetric structure. A real crystal would probably trap them, on single anions or in bonds between two, and not be a magnetic metal."]}, "run_times": {"relaxation_and_ground_state": ["The learned potential PET-MAD, first guess at the structure, which DFT may not use (12 atoms): 10 s on 4 vCPUs (AMD EPYC).", "r²SCAN single point, 7 runs (12 atoms): from 8 s (5×5×5 k-mesh, light settings) to 21 s (525 k-points) on 4 vCPUs (Intel Xeon), summing to 1.7 min.", "r²SCAN single point, 5 runs (spin-polarised): from 5 s to 28 s (both of those: 24 atoms, 75 k-points, light settings) on 16 vCPUs, summing to 57 s.", "r²SCAN relaxation (12 atoms, 243 k-points, spin-polarised, 6 steps): 8 s on 16 vCPUs (AMD EPYC).", "r²SCAN single point with band energies, 2 runs (12 atoms, 525 k-points, spin-polarised): 10 s (bands at 3 k-points) and 16 s (bands at 131 k-points) on 16 vCPUs (Intel Xeon).", "Together these used 32 vCPU-minutes."]}}